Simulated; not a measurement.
{"formula": "SnSe2", "space_group": "P-3m1", "property": "point defect", "of": {"defect": "Sn on Se's site"}, "method": {"name": "HSE06 supercell at one k-point, with the atoms held where r²SCAN+rVV10 left them after a search in PBEsol, and corrected for its size", "program": "VASP 6.6.1, with our DFT code for the band gap and the permittivities, and pydefect 0.10.1 for the correction", "known_error": "This sort of defect wasn't checked systematically, but donors' levels deeper than 0.1 eV were 0.3 eV from measured ones on average, and anion vacancies' 0.5 eV."}, "notes": ["Charges from +4 to −2 were calculated, in a supercell of 54 atoms whose images lie 11.5 Å apart. There, at one mean-value k-point, away from Γ, VASP relaxed 15 defect structures with PBEsol, and then, with r²SCAN+rVV10, the best at each charge that the defect held. A relaxation stops, often at its first step in the second functional, once it is predicted to gain under 4 meV more in the first or 8 meV in the second, and that gain is counted. One that runs out of steps may have up to 50 meV left. The size correction (after Kumagai and Oba) uses a static permittivity of 8 to 21 by axis."], "caution": "Some of these results are doubtful; see the notes after them.", "structure": {"cell": {"a": 3.825, "c": 6.232}, "sites": [["Sn", "1a", 0, 0, 0], ["Se", "2d", "1/3", "2/3", 0.2529]], "relaxed_in": "r²SCAN+rVV10", "starting_structure": "a measured one from the Crystallography Open Database"}, "values": {"host_band_gap_eV": 1.3, "stable_charges": null, "transition_levels": [{"charges": "+4/+2", "above_valence_band_eV": null, "below_conduction_band_eV": null}, {"charges": "+2/+1", "above_valence_band_eV": null, "below_conduction_band_eV": null}, {"charges": "+1/0", "above_valence_band_eV": null, "below_conduction_band_eV": null}]}, "ground_state": {"method": "r²SCAN+rVV10", "program": "our DFT code", "energy_above_hull_meV_per_atom": 0, "magnetic_order": "none"}, "notes_on_the_results": {"notes": ["VASP then ran HSE06 on three of the defect's structures and on the perfect cell, with the atoms held. Those are the states that were stable in r²SCAN or might become so, and the hybrid hasn't tested any other charge. The valence-band top is the perfect cell's highest level, moved by r²SCAN's step from its k-point to the true top, and the gap of 1.3 eV is HSE06's by our DFT code. These values leave out spin–orbit coupling, which narrows the ground state's gap by 0.03 eV.", "As the Fermi level rises through the gap, the defect's charge seems to go from +4 to +2, then +1, then 0. (+4/+2) isn't settled: at a charge of +3, no state was found that holds its electron, but with a calculated band mass of 0.34 free-electron masses that would be bound too tightly for a hydrogen-like model. Whatever that state's energy, the charges +4 and +2 cross 1.05 eV above the valence-band top and 0.25 eV below the conduction-band bottom. The charge of +2 may not be stable at all, since the state at a charge of +3 may lie lower. (+2/+1) isn't settled: at a charge of +1, not every starting structure settled in the search for a distortion that traps its electron. (+1/0) isn't settled: at a charge of +1, not every starting structure settled in the search for a distortion that traps its electron. It isn't known whether the defect can turn negative.", "Counting from the valence-band top, the study from r²SCAN+rVV10's energies, in the same gap, has (+4/+2) unsettled at 0.94 eV; (+2/+1) not settled; (+1/0) not settled. Not all of that study's levels are settled.", "At a charge of +2, it has 3 Se at 2.71 to 2.91 Å and 2 Sn at 3.17 to 3.26 Å, where Se had 3 Sn at 2.71 Å, and lies 1.1 Å off the site. At a charge of +4, it has 3 Se at 2.72 Å, where Se had 3 Sn at 2.71 Å, and lies 1.3 Å off the site.", "In HSE06 some of the charge is in a band at a charge of +1, so that state is left out.", "These further numbers aren't settled. A state at a charge of +1 isn't counted, since some of the charge is in a band. If it is counted, then by HSE06's own states, at +4, +2 and +1, (+2/+1) lies 0.04 eV below the conduction-band bottom. The energy of so spread an electron depends on the cell. At its one k-point, the perfect crystal's lowest empty level lies 0.31 eV above the conduction-band bottom, and the electron gains up to 0.09 eV by exchange with itself.", "No charge more positive than +4 was calculated, though it may reach one, so a level may be missing. Only the nearest neighbours are listed, so longer bonds may be left out.", "The remaining notes are on the crystal's structure and ground state.", "At its size, the gap in r²SCAN+rVV10 is typically 20 to 40% too narrow, by our tests, and can be under half the real one."]}, "run_times": {"this_property": ["Our DFT code, r²SCAN single point, 2 runs (3 atoms): 4 s (144 k-points) and 5 s (576 k-points) on 4 vCPUs (AMD EPYC).", "Our DFT code, r²SCAN single point with band energies, 4 runs (3 atoms): from 4 s (320 k-points, bands at 36 k-points) to 6 s (320 k-points, bands at 192 k-points) on 4 vCPUs (AMD EPYC), summing to 19 s.", "Our DFT code, HSE06 single point with band energies (3 atoms, 240 k-points, bands at 5 k-points): 42 s on 16 vCPUs (AMD EPYC).", "Our DFT code, r²SCAN DFPT Γ-point phonons, permittivity and Born charges with their ground state (3 atoms, 320 k-points, 320-point k-mesh for the density and further k-points of its own for the field's response): 48 s on 4 vCPUs (AMD EPYC).", "pydefect, finite-size charge corrections, 17 runs: 2 to 3 s each on 4 vCPUs (AMD EPYC), summing to 38 s.", "Its runs, timed or not, include those on the perfect crystal, and the semilocal search for the defect's structures."]}}